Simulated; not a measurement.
{"formula": "SrGa2O4", "space_group": "P2_1", "property": "point defect", "of": {"defect": "Si on Ga's site", "site": ["Ga", "2a", 0.2239, 0.6726, 0.7159]}, "method": {"name": "HSE06 supercell at one k-point, with the atoms held where r²SCAN left them after a search in PBEsol, and corrected for its size", "program": "VASP 6.6.1, with our DFT code for the band gap and the permittivities, and pydefect 0.10.1 for the correction"}, "notes": ["Only the nearest neighbours are listed, so longer bonds may be left out.", "The remaining notes are on the crystal's structure and ground state.", "The gap in r²SCAN is typically 20 to 30% too narrow, by our tests."], "caution": "Some of these results are doubtful; see the notes after them.", "structure": {"cell": {"a": 5.316, "b": 8.984, "c": 8.496, "beta": 93.77}, "sites": [["Sr", "2a", 0.1964, 0, 0.0361], ["Sr", "2a", 0.2459, 0.008, 0.49], ["Ga", "2a", 0.1927, 0.6756, 0.3242], ["Ga", "2a", 0.2239, 0.6726, 0.7159], ["Ga", "2a", 0.2694, 0.3449, 0.2024], ["Ga", "2a", 0.2942, 0.333, 0.8094], ["O", "2a", 0.0627, 0.7931, 0.852], ["O", "2a", 0.0894, 0.4841, 0.7298], ["O", "2a", 0.0961, 0.7361, 0.5201], ["O", "2a", 0.1165, 0.1568, 0.7898], ["O", "2a", 0.3419, 0.4925, 0.3469], ["O", "2a", 0.3694, 0.4075, 0.0103], ["O", "2a", 0.3944, 0.8293, 0.2699], ["O", "2a", 0.4293, 0.1685, 0.2643]], "relaxed_in": "r²SCAN", "starting_structure": "a guess, made by putting other elements into another crystal's structure, and relaxing or resizing it with learned potentials"}, "values": {"host_band_gap_eV": 4.81, "stable_charges": [1, 0], "transition_levels": [{"charges": "+1/0", "above_valence_band_eV": 4.75, "below_conduction_band_eV": 0.06, "kind": "shallow donor"}]}, "ground_state": {"method": "r²SCAN", "program": "our DFT code", "energy_above_hull_meV_per_atom": 7, "magnetic_order": "none"}, "notes_on_the_results": {"notes": ["Charges from +1 to −1 were calculated, in a supercell of 56 atoms whose images lie 9.7 Å apart. There, at one mean-value k-point, away from Γ, VASP relaxed 13 defect structures with PBEsol, and then, with r²SCAN, the best at each charge that the defect held. A relaxation stops, often at its first step in the second functional, once it is predicted to gain under 4 meV more in the first or 8 meV in the second, and that gain is counted. One that runs out of steps may have up to 50 meV left. The size correction (after Kumagai and Oba) uses a static permittivity of 7.8 to 11.1 by axis. Of three sites it is on the one that is lowest at a charge of +1, by 0.04 and 0.07 eV in PBEsol. Its other charges were started only there, and on another site its levels may differ. Of the four sites that Ga has, only three were calculated.", "VASP then ran HSE06 on three of the defect's structures and on the perfect cell, with the atoms held. Those are the states that were stable in r²SCAN or might become so, and the hybrid hasn't tested any other charge. The valence-band top is the perfect cell's highest level, moved by r²SCAN's step from its k-point to the true top, and the gap of 4.8 eV is HSE06's by our DFT code.", "As the Fermi level rises through the gap, the defect's charge goes from +1 to 0. (+1/0) is shallow: no deeper state of its electron was found, and a hydrogen-like model with a calculated band mass of 0.38 free-electron masses binds it by roughly 0.058 eV. No negative state was found to be stable in the gap (though the crossing (+1/−1) lies only 0.37 eV inside the conduction band).", "Counting from the valence-band top, the study from r²SCAN's energies, in the same gap, has (+1/0) shallow, about 0.058 eV from the conduction-band bottom by a hydrogen-like model.", "At a charge of +1, it has 4 O at 1.64 Å, where Ga had 4 O at 1.84 Å.", "In HSE06 some of the charge is in a band at a charge of 0, so that state is left out.", "At a charge of −1 the extra electrons spread widely from each of the search's usual starting structures that settled in PBEsol, whose conduction band lies too low. So four distorted starting structures were relaxed again at a k-point where that band lies 1.01 eV higher. The lowest structure that kept those electrons localised was relaxed in r²SCAN at the usual k-point, and kept them there too.", "These further numbers aren't settled. A state at a charge of 0 isn't counted, since some of the charge is in a band. If it is counted, then by HSE06's own states, at +1, 0 and −1, (+1/0) lies 0.21 eV inside the conduction band. The energy of so spread an electron depends on the cell. At its one k-point, the perfect crystal's lowest empty level lies 0.56 eV above the conduction-band bottom, and the electron gains up to 0.16 eV by exchange with itself.", "A shallow level's depth isn't the hybrid's own, since the model takes its mass and permittivity from the study in r²SCAN. HSE06 often makes so wide a gap too narrow, by a few tenths of an eV or, in the widest, by over 2 eV, so levels may lie further from one edge or both than is given, and one just inside the true gap may be missed.", "The remaining notes are on the crystal's structure and ground state.", "The crystal lies 7 meV per atom above another structure of this formula, one from the Materials Project in space group P2_1/c."], "on_the_method": {"known_error": "Twenty donors' levels were 0.13 eV from measured ones on average, but the eight deeper than 0.1 eV were 0.3 off and the worst 1.2."}}, "run_times": {"this_property": ["Our DFT code, r²SCAN single point (28 atoms, 24 k-points): 35 s on 4 vCPUs (Intel Xeon).", "Our DFT code, HSE06 single point (28 atoms, 16 k-points): 3.2 min on 16 vCPUs (Intel Xeon).", "Our DFT code, r²SCAN single point with band energies (28 atoms, 54 k-points, bands at 4 k-points): 11 s on 16 vCPUs (AMD EPYC).", "Our DFT code, r²SCAN DFPT Γ-point phonons, permittivity and Born charges with their ground state (28 atoms, 24 k-points, further k-points of its own for the field's response): 6.7 min on 16 vCPUs (Intel Xeon).", "pydefect, finite-size charge corrections, 15 runs: 2 to 3 s each on 4 vCPUs, summing to 35 s.", "Its runs, timed or not, include those on the perfect crystal, and the semilocal search for the defect's structures."]}}